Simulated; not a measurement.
{"formula": "Sr2Ag2BiSb", "space_group": "P-6m2", "property": "optical response and colour of a metal", "method": {"name": "r²SCAN+rVV10", "program": "dft", "known_error": "In our tests on 21 metals, its reflectance near 633 nm missed the measured one by 4 percentage points in the median, but by 19 to 28 in copper, TiN and AuAl₂, and in an earlier test by 38 in VN."}, "notes": ["The spectrum is that of independent particles, without local fields or spin–orbit coupling. The free electrons' damping isn't calculated, but taken as 0.1 eV. The transitions between bands are smeared by 0.1 eV, and their lifetimes, which would smooth peaks and dips, are left out.", "A reflectance is a flat surface's at normal incidence, and the colour is that of its mirror reflection in daylight. They and ε are means over polarisations. The film is free-standing and has that mean ε, and the sunlight is AM1.5G. The sphere is far smaller than the wavelength, and a value for a range is a mean over photon energy.", "r²SCAN+rVV10 puts the filled d bands of Ag too high, so any transitions from them begin too low, in a true metal by some tenths of an eV."], "caution": "Some of these results are doubtful; see the notes after them.", "structure": {"cell": {"a": 4.821, "c": 8.579}, "sites": [["Sr", "2g", 0, 0, 0.2471], ["Ag", "1c", "1/3", "2/3", 0], ["Ag", "1f", "2/3", "1/3", 0.5], ["Bi", "1d", "1/3", "2/3", 0.5], ["Sb", "1e", "2/3", "1/3", 0]], "relaxed_in": "r²SCAN+rVV10", "starting_structure": "a calculated one from the Open Quantum Materials Database"}, "values": {"unscreened_plasma_energy_of_free_electrons_eV": null, "polarisation_of_plasmon_and_onset": "none, as they are those of the mean ε", "lowest_plasmon_eV": null, "interband_onset_eV": null, "reflectance_percent": {"450 nm": 57, "550 nm": 56, "633 nm": 46, "650 nm": 44}, "permittivity_at_633_nm": {"ε1": 24, "ε2": 8.2}, "interband_ε2": {"0.5 eV": 3.1, "0.75 eV": 3.8, "1 eV": 4.0, "1.25 eV": 4.1, "1.5 eV": 5.3, "2 eV": 9.7, "3 eV": 13, "5 eV": 7.0}, "colour_CIELAB": {"L*": 78, "a*": -6, "b*": -2, "C*": 6}, "sunlight_absorbed_by_an_opaque_piece_percent": 56, "daylight_through_a_10_nm_film_percent": 16, "width_of_hyperbolic_range_eV": 0.0, "absorption_of_a_small_sphere_in_water_um2_per_um3": {"400 to 700 nm": 11, "700 to 1350 nm": 1.4}, "mean_interband_ε2_from_800_to_2500_nm": 4.1}, "ground_state": {"method": "r²SCAN+rVV10", "program": "dft", "energy_above_hull_meV_per_atom": 4, "magnetic_order": "none"}, "notes_on_the_results": {"notes": ["In this method it is a semimetal, whose few free carriers depend on how the Fermi level is smeared. Their plasma energy comes out about 0.3 eV (0.3 across c and 0.1 along c), which is too rough to count as a value, and the plasmon gets none either.", "Up to 8 eV, the mean ε₂ of the transitions between bands has a local peak of 30 at 2.4 eV. It is already over 1 at 0.3 eV, the lowest energy that is looked at, so no onset is given.", "The absorption of a small sphere of it in water has no strong, clear peak between 0.5 and 5 eV, but rises to 67 μm² per μm³ by 5 eV. The sphere's plasmon needs ε₁ near −3.5 and a small ε₂.", "From 3.97 eV to 5.03 eV, ε₁ is negative for one polarisation and positive for another, and that is the widest of several such stretches. But to count as hyperbolic it has to be larger in size than ε₂ in both, and no such range is 0.05 eV wide. Within that stretch it comes nearest at 4.56 eV, where ε is −2.7 + 7.4i across c and 1.9 + 5.0i along c.", "The remaining notes are on the crystal's structure and ground state.", "The crystal's relaxation began in space group P3m1 with 6 atoms in the primitive cell, and ended within 0.03 Å of the higher symmetry of space group P-6m2.", "The ground state's bands, in r²SCAN+rVV10, touch or overlap only slightly, and that functional can close a real gap."]}, "run_times": {"this_property": ["r²SCAN+rVV10 single point with independent-particle optics (6 atoms, 405 k-points, 58 empty bands, k·p interpolation between the k-points): 69 min on 4 vCPUs (AMD EPYC)."]}}